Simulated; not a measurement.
{"formula": "MnBr4", "space_group": "C2/c", "property": "band gap", "method": {"name": "HSE06, without phonons or spin–orbit coupling", "program": "dft", "known_error": "In our tests on 44 magnetic insulators of 3d metals, HSE06 missed the measured gap, mostly an edge of absorption, by 0.7 eV on average, and was usually too wide."}, "notes": ["Those differ slightly, which adds to the error of any difference between the runs, and can by itself fail a check.", "The least direct gap is taken within one spin.", "HSE06's band edges were sought on its k-mesh, at points where the ground state's bands lie at or near their edges, and where its own levels pointed to a narrower gap. So a place that symmetry doesn't fix is usually taken from those bands, and is only rough.", "HSE06 can hold up moments and open a false gap in a compound that is really a metal, as many with one d electron or a mixed valence are.", "Coordinates of k are in the reciprocal axes of the conventional cell.", "The remaining notes are on the crystal's structure and ground state.", "r²SCAN+U+rVV10 can choose the wrong magnetic order, or give one to a crystal that really has none."], "caution": "The crystal's structure or ground state is in some doubt; see the notes after the results.", "structure": {"cell": {"a": 11.561, "b": 7.459, "c": 6.355, "beta": 91.62}, "sites": [["Mn", "4e", 0, 0.1349, 0.25], ["Br", "8f", 0.1217, 0.1144, 0.931], ["Br", "8f", 0.1257, 0.3631, 0.3929]], "relaxed_in": "r²SCAN+U+rVV10 (U = 1.7 eV on Mn)", "starting_structure": "a calculated one, made by putting other elements into a structure from the Materials Project or the Crystallography Open Database and relaxing it with the learned potential PET-OMat"}, "values": {"band_gap_eV": 0.41, "gap_type": "indirect", "valence_top_at": "Γ", "conduction_bottom_at": "zone-boundary point k = (1, 0, 0)", "least_direct_gap_eV": 0.48, "least_direct_gap_at": "near k = (0.31, 0, −0.43)", "sizes_of_the_largest_moments_within_atomic_spheres_μB": {"Mn": 3.63, "Br": 0.18}}, "ground_state": {"method": "r²SCAN+U+rVV10", "program": "dft", "energy_above_hull_meV_per_atom": 167, "band_gap_eV": 0.0, "magnetic_order": "ferromagnetic", "kind_of_order_is_decided_in_this_method": false}, "notes_on_the_results": {"notes": ["Both edges belong to the majority spin.", "The remaining notes are on the crystal's structure and ground state.", "Another structure of this formula, one built by analogy with a form of TcBr₄, in space group Pbca, lies 11 meV per atom below the crystal.", "The crystal comes out as a metal with its U, which suits insulators: a U favours moments, and an order of charges or orbitals that would open a gap can be missed."]}, "run_times": {"this_property": ["HSE06 single point with band energies, 4 runs (10 atoms, 50 k-points, spin-polarised): from 37 s (bands at 10 k-points) to 48 s (bands at 14 k-points) on 16 vCPUs (AMD EPYC), summing to 2.9 min.", "PBEsol+U single point, 6 runs (10 atoms, 12 k-points, spin-polarised): 4 to 8 s each on 4 vCPUs, summing to 37 s.", "PBEsol+U search for the lowest filling of the orbitals (10 atoms, 12 k-points, spin-polarised, light settings): 3 s on 4 vCPUs (AMD EPYC 9R45).", "HSE06 single point with band energies (10 atoms, 50 k-points, bands at 14 k-points, spin-polarised): 4.8 min on 16 vCPUs (AMD EPYC).", "Together these used 2.1 vCPU-hours."]}}